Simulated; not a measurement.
{"material": "amorphous Y₀.₆Al₀.₄O₁.₅ on SiGe", "family": "amorphous insulators on silicon, germanium and other cubic channels", "design": {"channel": "SiGe", "host": "Y", "guest": "Al", "share": 0.4, "nitrogen": 0}, "what": "one cell of amorphous Y₀.₆Al₀.₄O₁.₅", "formula": "Al17Y25O63", "method": "Quenched from the melt with the learned potential PET-MAD, which also gave the vibrations, and relaxed with its cell in r²SCAN (our DFT code). The gap with vibrations is from one snapshot, so its difference from the gap at rest is noisy. A gap is at Γ. It passes over one filled level for every 20 anions, and up to as many empty ones that are spread over fewer than ten atoms. The optical permittivity is from r²SCAN in VASP.", "check_against_measurements": {"summary": "This method failed its check, against internal photoemission from one group on 12 channels and photoemission from seven groups on silicon. Between channels, a change in the insulator's conduction edge over the channel's valence edge was 0.68 eV off (root mean square), where 0.5 was allowed and predicting no change gives 0.70. A change of insulator was 0.69 eV off for electrons, against 0.64, and 0.87 for holes, against 0.92. Without silica, both were about twice as far off as predicting no change. Against internal photoemission, the conduction edges of insulators other than silica lay 0.5 eV too low on silicon, on average, and 0.5 eV too high on germanium. Barriers for holes were 0.7 eV too high on average, and Al₂O₃'s and HfO₂'s on silicon 0.9 to 2.3 eV too high. Nine of the alloy channels weren't compared, SiGe among them. The channel's gap, which the barrier for electrons subtracts, is unchecked, as are the density, the permittivity and the bonds.", "properties": {}}, "caveats": ["By our own rule, a cell is partly crystallised if its cations' strongest Bragg peak is over half a perfect crystal's. Glassy ones have 0.15 to 0.4 of it, and some lie between.", "The hybrid's gaps of these glasses can miss those of real films by about 2 eV either way. Silica's is 9.9 eV against a measured 8.9 (Afanas'ev and Stesmans, 2000)."], "quench_ps": 13.8, "partly_crystallised": false, "density_g_cm3": 4.329, "optical_permittivity_zz": 3.357, "gap_ev": {"r2scan": 4.451, "hse06": 5.461, "dielectric_dependent_pbe0": 6.645, "dielectric_dependent_pbe0_with_vibrations": 6.42}, "cations": {"Al": {"anions_around": 4.235, "median_bond_angstrom": 1.77}, "Y": {"anions_around": 6.56, "median_bond_angstrom": 2.296}}, "largest_force_left_ev_angstrom": 0.032, "structure_from_learned_potential": {"lattice_angstrom": [[11.269, 0.0, 0.0], [0.0, 11.269, 0.0], [0.0, 0.0, 11.269]], "sites_fractional": [["O", 0.2535, 0.6143, 0.1116], ["Y", 0.6683, 0.192, 0.5481], ["O", 0.2925, 0.3963, 0.9259], ["O", 0.1694, 0.8882, 0.8813], ["O", 0.0845, 0.5169, 0.2427], ["O", 0.1918, 0.6201, 0.4855], ["Al", 0.6575, 0.2423, 0.2329], ["Al", 0.7916, 0.7244, 0.3554], ["Y", 0.2348, 0.121, 0.5432], ["Al", 0.4838, 0.9424, 0.5248], ["Al", 0.2528, 0.9294, 0.0114], ["Al", 0.9306, 0.5282, 0.2731], ["Y", 0.5339, 0.0178, 0.0539], ["O", 0.6149, 0.0197, 0.4804], ["O", 0.5678, 0.4464, 0.9254], ["O", 0.4627, 0.4473, 0.6619], ["Al", 0.7215, 0.6634, 0.8138], ["O", 0.4721, 0.605, 0.394], ["O", 0.2949, 0.2221, 0.1153], ["Y", 0.2513, 0.9242, 0.3044], ["O", 0.6717, 0.0014, 0.9209], ["O", 0.9744, 0.2427, 0.7695], ["Y", 0.6886, 0.5758, 0.0669], ["Al", 0.2315, 0.6386, 0.635], ["O", 0.8478, 0.4136, 0.339], ["O", 0.9063, 0.886, 0.5089], ["O", 0.5847, 0.6099, 0.7672], ["O", 0.3266, 0.4098, 0.258], ["O", 0.9129, 0.6323, 0.4015], ["Y", 0.9479, 0.2596, 0.9827], ["Y", 0.0392, 0.0567, 0.8092], ["Al", 0.9249, 0.2151, 0.6181], ["O", 0.0559, 0.2519, 0.1632], ["Y", 0.3342, 0.2042, 0.9151], ["O", 0.605, 0.2906, 0.3745], ["O", 0.5481, 0.8603, 0.6461], ["O", 0.1328, 0.1845, 0.9264], ["O", 0.2365, 0.1234, 0.3249], ["Al", 0.0627, 0.789, 0.8111], ["O", 0.5455, 0.1354, 0.2139], ["Y", 0.7531, 0.9006, 0.6252], ["O", 0.344, 0.8469, 0.1215], ["Y", 0.5396, 0.7629, 0.279], ["Y", 0.1363, 0.368, 0.7783], ["O", 0.9906, 0.0322, 0.3107], ["Y", 0.7336, 0.9942, 0.3183], ["O", 0.1252, 0.7515, 0.6736], ["Al", 0.9909, 0.8965, 0.2283], ["O", 0.6546, 0.3669, 0.1373], ["O", 0.5524, 0.2415, 0.6886], ["Al", 0.6126, 0.3155, 0.9916], ["O", 0.89, 0.0805, 0.9346], ["O", 0.3622, 0.9967, 0.6101], ["Y", 0.4029, 0.5401, 0.8272], ["O", 0.0328, 0.4339, 0.9481], ["O", 0.379, 0.247, 0.4942], ["O", 0.1718, 0.9997, 0.1267], ["O", 0.0071, 0.3101, 0.5128], ["O", 0.141, 0.9427, 0.4682], ["O", 0.689, 0.5158, 0.5426], ["Al", 0.4157, 0.3015, 0.6365], ["O", 0.1032, 0.7917, 0.2786], ["O", 0.8854, 0.5808, 0.1331], ["O", 0.7759, 0.0872, 0.703], ["O", 0.7969, 0.5303, 0.8596], ["O", 0.77, 0.7257, 0.6839], ["Y", 0.2798, 0.5748, 0.3211], ["Y", 0.0561, 0.6702, 0.097], ["Y", 0.3993, 0.24, 0.3005], ["Y", 0.943, 0.2413, 0.332], ["O", 0.3692, 0.0009, 0.9334], ["O", 0.018, 0.6715, 0.9018], ["Al", 0.7528, 0.1178, 0.8545], ["Y", 0.0559, 0.762, 0.4829], ["O", 0.2334, 0.5218, 0.7303], ["Al", 0.9887, 0.0139, 0.4763], ["O", 0.4202, 0.8807, 0.393], ["Al", 0.3739, 0.7021, 0.0593], ["O", 0.3718, 0.701, 0.6579], ["O", 0.6755, 0.7873, 0.4392], ["O", 0.982, 0.8527, 0.0804], ["Al", 0.9531, 0.5367, 0.8536], ["Y", 0.2039, 0.4039, 0.0987], ["O", 0.6304, 0.9056, 0.1841], ["Y", 0.6527, 0.4144, 0.7397], ["O", 0.8601, 0.1264, 0.4797], ["O", 0.6987, 0.6318, 0.2657], ["O", 0.5151, 0.1993, 0.9808], ["O", 0.7408, 0.2664, 0.9096], ["O", 0.5062, 0.6506, 0.1204], ["O", 0.2857, 0.2414, 0.712], ["Y", 0.3814, 0.862, 0.7642], ["O", 0.7188, 0.7317, 0.9528], ["O", 0.7963, 0.3186, 0.6243], ["O", 0.9386, 0.884, 0.801], ["Y", 0.8913, 0.471, 0.547], ["Y", 0.5563, 0.6662, 0.5846], ["Al", 0.1729, 0.1467, 0.1746], ["O", 0.9906, 0.4993, 0.7085], ["O", 0.8517, 0.8422, 0.2754], ["O", 0.3751, 0.7231, 0.9071], ["Y", 0.8308, 0.8865, 0.9675], ["O", 0.0424, 0.0915, 0.6103], ["O", 0.7896, 0.1652, 0.2324], ["Y", 0.6268, 0.4817, 0.3688]]}, "structure_after_r2scan": {"lattice_angstrom": [[10.94, 0.116, -0.328], [0.116, 11.749, -0.066], [-0.328, -0.066, 11.021]], "sites_fractional": [["O", 0.2499, 0.6155, 0.102], ["Y", 0.6594, 0.1912, 0.5415], ["O", 0.2961, 0.3931, 0.9181], ["O", 0.1534, 0.8911, 0.8878], ["O", 0.0969, 0.5176, 0.2351], ["O", 0.1824, 0.6326, 0.4794], ["Al", 0.6469, 0.2362, 0.2443], ["Al", 0.7882, 0.7046, 0.3482], ["Y", 0.2411, 0.1122, 0.5601], ["Al", 0.496, 0.9438, 0.5259], ["Al", 0.2509, 0.9322, 0.0138], ["Al", 0.9419, 0.5184, 0.268], ["Y", 0.5342, 0.0337, 0.0564], ["O", 0.6339, 0.0131, 0.4952], ["O", 0.5729, 0.4562, 0.9349], ["O", 0.4754, 0.4087, 0.6829], ["Al", 0.7275, 0.6642, 0.8018], ["O", 0.4643, 0.6379, 0.3786], ["O", 0.2847, 0.24, 0.1257], ["Y", 0.2491, 0.943, 0.3163], ["O", 0.6457, 0.0118, 0.894], ["O", 0.9809, 0.2458, 0.7822], ["Y", 0.6885, 0.5884, 0.0518], ["Al", 0.2269, 0.6485, 0.6329], ["O", 0.8819, 0.3992, 0.3313], ["O", 0.8963, 0.9012, 0.5163], ["O", 0.5905, 0.5993, 0.7515], ["O", 0.3646, 0.4276, 0.2791], ["O", 0.9152, 0.6165, 0.3986], ["Y", 0.9357, 0.2705, 0.9715], ["Y", 0.0118, 0.0507, 0.823], ["Al", 0.9228, 0.2107, 0.6283], ["O", 0.0365, 0.2477, 0.1554], ["Y", 0.3262, 0.2075, 0.9218], ["O", 0.5998, 0.299, 0.3798], ["O", 0.561, 0.8537, 0.6447], ["O", 0.1293, 0.1572, 0.9541], ["O", 0.233, 0.1305, 0.3597], ["Al", 0.05, 0.7922, 0.8128], ["O", 0.5252, 0.1385, 0.2241], ["Y", 0.7625, 0.9027, 0.6501], ["O", 0.3438, 0.8404, 0.1172], ["Y", 0.5375, 0.7765, 0.2602], ["Y", 0.1294, 0.3731, 0.7366], ["O", 0.9771, 0.0157, 0.3147], ["Y", 0.7591, 0.978, 0.3391], ["O", 0.112, 0.7514, 0.6741], ["Al", 0.9924, 0.8881, 0.23], ["O", 0.6458, 0.3608, 0.1532], ["O", 0.5852, 0.2093, 0.7276], ["Al", 0.6081, 0.3258, 0.0004], ["O", 0.8648, 0.0917, 0.9442], ["O", 0.3734, 0.9859, 0.6165], ["Y", 0.4075, 0.5349, 0.8182], ["O", 0.0419, 0.4345, 0.9452], ["O", 0.4268, 0.2083, 0.5205], ["O", 0.1812, 0.0079, 0.1338], ["O", 0.0251, 0.3057, 0.5462], ["O", 0.1397, 0.94, 0.479], ["O", 0.6794, 0.5202, 0.5036], ["Al", 0.44, 0.2671, 0.667], ["O", 0.1185, 0.7935, 0.276], ["O", 0.886, 0.58, 0.13], ["O", 0.802, 0.0976, 0.705], ["O", 0.8017, 0.5378, 0.8649], ["O", 0.7724, 0.7182, 0.668], ["Y", 0.2753, 0.59, 0.3203], ["Y", 0.0499, 0.6772, 0.098], ["Y", 0.3881, 0.2422, 0.3186], ["Y", 0.9521, 0.2264, 0.3309], ["O", 0.3644, 0.0064, 0.941], ["O", 0.0213, 0.6714, 0.8984], ["Al", 0.7164, 0.136, 0.836], ["Y", 0.0423, 0.7671, 0.4727], ["O", 0.234, 0.5229, 0.7111], ["Al", 0.9921, 0.0145, 0.4916], ["O", 0.433, 0.8964, 0.3836], ["Al", 0.3643, 0.7026, 0.0476], ["O", 0.3754, 0.7021, 0.6471], ["O", 0.6773, 0.7883, 0.4196], ["O", 0.9717, 0.856, 0.0779], ["Al", 0.9618, 0.5384, 0.8529], ["Y", 0.2107, 0.4197, 0.0898], ["O", 0.6597, 0.9133, 0.1618], ["Y", 0.6678, 0.4129, 0.7513], ["O", 0.8696, 0.1313, 0.4827], ["O", 0.6892, 0.6248, 0.2532], ["O", 0.5163, 0.2089, 0.9849], ["O", 0.7339, 0.2814, 0.9098], ["O", 0.5045, 0.6526, 0.107], ["O", 0.294, 0.2319, 0.7201], ["Y", 0.4002, 0.8527, 0.7613], ["O", 0.7137, 0.742, 0.9369], ["O", 0.7901, 0.318, 0.6195], ["O", 0.9149, 0.8823, 0.8066], ["Y", 0.878, 0.4619, 0.5295], ["Y", 0.572, 0.673, 0.5643], ["Al", 0.1545, 0.1542, 0.1159], ["O", 0.9783, 0.4997, 0.7023], ["O", 0.8732, 0.8152, 0.2922], ["O", 0.3661, 0.7157, 0.8928], ["Y", 0.7984, 0.9053, 0.9841], ["O", 0.05, 0.0868, 0.6291], ["O", 0.7784, 0.1542, 0.2496], ["Y", 0.5788, 0.4836, 0.3288]]}, "run_times": ["r²SCAN and HSE06 on the channel's crystal in our DFT code (8 atoms): 40 s on 16 vCPUs (AMD EPYC).", "melt, quench and vibrations of the glass with PET-MAD, 6 runs (105 atoms): 1,989 to 2,184 s each on 4 vCPUs (AMD EPYC).", "r²SCAN relaxation of the glass in our DFT code, 6 runs (105 atoms): 94 to 702 s each on 16 vCPUs (AMD EPYC, Intel Xeon).", "levels of the glass in our DFT code, once with HSE06 and twice with dielectric-dependent PBE0, 6 runs (105 atoms): 182 to 399 s each on 16 vCPUs (AMD EPYC, Intel Xeon).", "melt and quench of the insulator on the channel with PET-MAD, 10 runs (229 atoms): 606 to 3,458 s each on 16 vCPUs (AMD EPYC, Intel Xeon).", "r²SCAN relaxation of the stack in our DFT code, 10 runs (229 atoms): 136 to 400 s each on 16 vCPUs (AMD EPYC, Intel Xeon)."]}